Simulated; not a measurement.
{"step": "HCOOH* → CHOH* + O*", "covered_by": "chd*, 3 in the cell, or 1.9 a nm²", "abbreviations": {"chd": "1,3-cyclohexadiene, C6H8"}, "face": "Ru(0001)", "about": "Part of a network of reactions for the thermal atomic layer deposition of Ru on itself. The slab was cut from the crystal at rev-vdW-DF2's lattice (a = 2.711, c = 4.276 Å), and is 6.4 Å thick, with its lowest 50% of atoms held. In rev-vdW-DF2's tests of this slab with Cl, CO and an adatom, a finer k-mesh than the energies' moved an energy of adsorption by up to 0.01 eV (0.5%), a wider cell (where the site was the same) by 0.01 eV (0.6%), and more held layers by 0.07 eV (3.3%), where the percentages are of those energies' mean size.", "method": "Plane-wave PAW DFT in our DFT code. rev-vdW-DF2 made the structures and vibrations, from starts that learned potentials proposed, and r²SCAN+rVV10, optB88-vdW and RPBE are single points on those structures. optB88-vdW is close kin to rev-vdW-DF2, so their agreement shows little. RPBE has no dispersion, so it binds large fragments too weakly, to the slab and to each other. A star marks what is adsorbed. Energies are electronic, with no zero-point energy unless they say so. PET-MAD ran with D3 dispersion. The slab is Ru100, with its lowest 50 atoms held, in a cell of 1.59 nm² by 22.5 Å, with a dipole correction. Its k-mesh is 2×2 shifted for structures and 3×3 shifted for energies, which are extrapolated from a Gaussian smearing of 0.2 eV. Each energy had a search for lower electronic states. rev-vdW-DF2's also tested for a magnet, and the other methods have spin only where it found one. In a bond or a structure the slab's atoms are marked (s) and the layer's (l), and z is from the slab's highest atom under the layer alone. Atoms count as bonded within 1.22 times the sum of their covalent radii plus 0.1 Å, and hollows of different stacking aren't told apart. Wavenumbers are with the slab held still, so by the reduced mass the stretch of a bond to one of its atoms is too low, by up to about half where that atom is much the lighter. The layer is held still too, so the stretch of a heavy atom's bond to one of its light atoms can be several times too low. The layer's copies are spectators, and whatever the equation names is added to them. Every structure has that same count, which stay whole on the slab but are arranged anew, and its energy is taken against the layer alone, as its own search arranged it, which needn't be the lowest way. What is added can squeeze the spectators into the rest of a small cell, which can cost more than on a wide face at this coverage. Only a metal atom that is added, bare or in a complex, may bond to spectators, and not if one of its ligands is their like. Any other bond to one counts as another species, and so as another step. Whether such a layer would form, or last at a process's temperature, isn't tested here. Each reactant and product is at its lowest found, in a cell of its own with the whole layer.", "the_layer_alone_in_rev-vdW-DF2": {"copies_by_their_bonds": {"C to 1 Ru (×3); C to 2 Ru; H to 1 Ru": 3}}, "search": "The learned potential PET-MAD began 18 scans and 40 guesses with the bonds half made, tried tops in 64 further arrangements of the spectators, and refined the lowest. DFT tried 3 of its lowest paths, and a lower one may exist. Moves between sites, of the spectators too, are taken to be faster than the step.", "known_errors": ["Against 15 barriers of small molecules on Ru, Rh, Ir and NiAl, derived from measurements (three are those of functionals that match molecular beams, one of them RPBE), the mean absolute error was 0.41 eV (46% of the mean size) in rev-vdW-DF2, 0.50 (55%) in r²SCAN+rVV10, 0.35 (39%) in optB88-vdW and 0.16 (18%) in RPBE. On average rev-vdW-DF2 put the 7 from the gas 0.56 eV (77%) too low, the 5 splittings on the surface 0.29 eV (31%) too low and the 3 recombinations 0.28 eV (22%) too high. In rev-vdW-DF2, 29 differences between them of over 0.2 eV (0.87 on average) were 58% off, and 86% had the right sign. So rev-vdW-DF2 missed our pass mark (0.2 eV and 25%, with differences under 50% off and 85% right in sign). RPBE met it. Trends between faces are barely tested. No measured case had a halogen, a precursor or a large ligand, or was on Mo or a silicide.", "That check is of clean faces. Among spectators only two values were checked, water's binding among O on Ru and CO's barrier to burning among O on Rh (with 0.44 of a layer, against the measured 0.5), and the mean absolute error was 0.18 eV (20% of the mean size) in rev-vdW-DF2, 0.33 (37%) in r²SCAN+rVV10, 0.18 (21%) in optB88-vdW and 0.27 (30%) in RPBE. These are too few for a pass.", "A lower arrangement may exist. A fragment that is no step's reactant has seldom had such a start.", "Of 161 random states and tops on covered faces, a search twice as long from another seed found one lower by over 0.1 eV for 29 (18%), by 1.12 eV at most, and only a higher one for 25. It found one for 1 of the 2 that had none.", "In 14 random cases with no spin in the narrower cells, VASP's r²SCAN+rVV10 gave the saddles' heights over their two ends within 0.008 eV of this program's on average (1.0% of their mean size), and 0.04 eV at worst."], "outcome": "The top is a saddle that was converged on DFT's forces, with a negative curvature along its mode. DFT relaxations from its two sides gave the structures before and after it. Those could stop at 0.05 eV/Å, so either may be a shelf and no true minimum.", "top_above_the_reactants_eV": {"covered": {"rev-vdW-DF2": 0.66, "r²SCAN+rVV10": 0.6, "optB88-vdW": 0.75, "RPBE": 0.93, "range": "0.33 eV, 45% of their mean size (0.15 eV without RPBE)"}, "clean": {"rev-vdW-DF2": 0.59, "r²SCAN+rVV10": 0.55, "optB88-vdW": 0.63, "RPBE": 0.9}}, "top_above_the_free_molecule_eV": {"covered": {"rev-vdW-DF2": -0.11, "r²SCAN+rVV10": -0.2, "optB88-vdW": -0.15, "RPBE": 1.01, "range": "1.21 eV, 329% of their mean size (0.09 eV without RPBE)", "signs": "differ, but only by RPBE's"}, "clean": {"rev-vdW-DF2": -0.25, "r²SCAN+rVV10": -0.47, "optB88-vdW": -0.23, "RPBE": 0.72}}, "top_above_the_products_eV": {"covered": {"rev-vdW-DF2": 1.35, "r²SCAN+rVV10": 1.5, "optB88-vdW": 1.31, "RPBE": 1.21, "range": "0.29 eV, 22% of their mean size (0.19 eV without RPBE)"}, "clean": {"rev-vdW-DF2": 1.2, "r²SCAN+rVV10": 1.31, "optB88-vdW": 1.19, "RPBE": 1.06}}, "reaction_energy_eV": {"covered": {"rev-vdW-DF2": -0.68, "r²SCAN+rVV10": -0.9, "optB88-vdW": -0.57, "RPBE": -0.28, "range": "0.62 eV, 102% of their mean size (0.33 eV without RPBE)", "signs": "agree"}, "clean": {"rev-vdW-DF2": -0.61, "r²SCAN+rVV10": -0.76, "optB88-vdW": -0.56, "RPBE": -0.15}}, "rise_of_the_top_from_the_clean_face_eV": {"rev-vdW-DF2": 0.14, "r²SCAN+rVV10": 0.26, "optB88-vdW": 0.09, "RPBE": 0.3, "range": "0.21 eV, 106% of their mean size (0.17 eV without RPBE)", "signs": "agree"}, "rates": {"about": "By transition-state theory, at kT/h over the highest in free energy of the top and the two sides, with no tunnelling, diffusion or count of equivalent paths. Where two fragments meet, a constant is per site, and is to be multiplied by both coverages. The adsorbate's atoms vibrate harmonically on a rigid slab, with imaginary modes and those under 50 cm⁻¹ raised to that, which understates the entropy of what is loosely bound. They leave out the layer's own vibrations and the entropy of its arrangements.", "°C": [200, 300, 400], "forward": {"rev-vdW-DF2_zero_point_change_to_the_top_eV": -0.03, "rev-vdW-DF2_prefactor_over_the_top_at_300_°C_per_s": "1.6e+12", "log10_rate_constant_per_s": {"rev-vdW-DF2": [5.5, 6.7, 7.5], "r²SCAN+rVV10": [6.1, 7.2, 8.0], "optB88-vdW": [4.5, 5.9, 6.9], "RPBE": [2.6, 4.3, 5.5], "range": [3.5, 2.9, 2.5], "range_without_RPBE": [1.6, 1.3, 1.1]}}, "backward": {"rev-vdW-DF2_zero_point_change_to_the_top_eV": 0.01, "rev-vdW-DF2_prefactor_over_the_top_at_300_°C_per_s": "1.5e+13", "log10_rate_constant_per_s": {"rev-vdW-DF2": [-1.3, 1.2, 3.0], "r²SCAN+rVV10": [-3.0, -0.1, 1.9], "optB88-vdW": [-1.0, 1.5, 3.2], "RPBE": [0.1, 2.4, 4.0], "range": [3.1, 2.5, 2.1], "range_without_RPBE": [2.0, 1.6, 1.3]}}, "from_the_gas": {"about": "Of an ideal gas that is trapped at every collision, and then either leaves or takes this step, on 15 sites a nm². It assumes a free way to where the path begins, which may be a ready hole in the layer, so the real chance may be orders of magnitude lower.", "collisions_per_site_and_s_at_10_Pa": [12000.0, 11000.0, 10000.0], "log10_chance_per_collision_if_the_way_in_is_free": {"rev-vdW-DF2": [-3.4, -3.5, -3.6], "r²SCAN+rVV10": [-2.4, -2.7, -2.9], "optB88-vdW": [-3.0, -3.2, -3.3], "RPBE": [-15.3, -13.4, -12.0], "range": [12.9, 10.7, 9.1], "range_without_RPBE": [1.0, 0.8, 0.7]}}}, "in_rev-vdW-DF2": {"apart": {"HCOOH*": "O to 1 Ru", "CHOH*": "C to 2 Ru; O to 1 Ru", "O*": "O to 3 Ru"}, "along_the_path": {"before": {"eV_against_the_top_on_the_structures_mesh": -0.44, "parting_O1–C2_Å": 1.41, "bonded": "O to 2 Ru; C to 1 Ru"}, "top": {"eV_against_the_top_on_the_structures_mesh": 0.0, "parting_O1–C2_Å": 1.82, "bonded": "O to 3 Ru; C to 1 Ru"}, "after": {"eV_against_the_top_on_the_structures_mesh": -1.12, "parting_O1–C2_Å": 2.9, "bonded": "O to 3 Ru; C to 3 Ru; H to 1 Ru"}}, "at_the_top": {"bonds_to_the_slab_Å": {"O1–Ru(s)": [2.05, 2.06, 2.17], "C2–Ru(s)": [2.02]}, "own_bonds_Å": {"C2–H3": 1.1, "C2–O4": 1.32, "O4–H5": 1.0}, "bader_charge_e": -0.74, "bader_charges_e": {"O1": -0.86, "C2": 0.62, "H3": 0.07, "O4": -1.1, "H5": 0.53}, "work_function_eV": {"the_layer_alone": 3.68, "with_it": 3.86}, "wavenumbers_cm-1": "274i 93 152 245 290 346 441 530 641 974 1162 1208 1352 3006 3118", "to_the_nearest_spectators_Å": ["O1–H(l) 2.63", "H5–H(l) 2.87", "H5–H(l) 2.91"], "structure_Å": "O1 0.00 0.00 1.24; C2 1.44 -0.83 2.00; H3 1.76 0.03 2.60; O4 1.06 -1.83 2.78; H5 0.88 -2.61 2.18; Ru(s) -1.27 -0.92 -0.10; Ru(s) 1.53 -0.88 -0.02; Ru(s) 0.14 1.56 -0.08; H(l) -1.98 -0.46 2.91; H(l) 0.25 -5.41 2.23; H(l) 3.59 -3.69 2.22"}}, "notes": ["Some of the clean face's values are from a cell of another width."], "doubts": ["The barrier to getting through the layer from the gas has no estimate here, and may be what limits this step.", "Some of these results are doubtful; see the notes after them."], "notes_on_the_results": {"doubts": ["In rev-vdW-DF2 2 of 4 starts of CHOH* didn't stay as they were. The lowest of those became COH* + H*, 0.86 eV below the given state, which may be short-lived.", "In rev-vdW-DF2 1 of 4 starts of CHOH* on the clean face didn't stay as they were. The lowest of those became COH* + H*, 0.90 eV below the given state, which may be short-lived."]}, "run_times": ["a search for a fragment's layers with the learned potential PET-MAD (226 atoms): 4,389 s on 16 vCPUs (AMD EPYC).", "anneals by molecular dynamics, and relaxations with a learned potential, and not DFT (142 atoms): 111 s on one shared H100.", "relaxations with a learned potential, and not DFT (142 atoms): 1 s on one shared H100.", "rev-vdW-DF2 relaxation of a slab in our DFT code, 4 runs (142 atoms): 220 to 379 s each on 16 vCPUs (AMD EPYC).", "rev-vdW-DF2 single point on a slab in our DFT code, with a search for lower electronic states, 4 runs (142 to 147 atoms): 122 to 1,234 s each on 16 vCPUs (AMD EPYC, Intel Xeon).", "a search for a fragment's poses with the learned potential PET-MAD (105 atoms): 618 s on 16 vCPUs (AMD EPYC).", "a search for a step's saddles with the learned potential PET-MAD, 2 runs (105 to 147 atoms): 1,487 to 2,377 s each on 16 vCPUs (AMD EPYC).", "a search for a fragment's poses among spectators with the learned potential PET-MAD (147 atoms): 582 s on 16 vCPUs (AMD EPYC).", "rev-vdW-DF2 search for a saddle and its ends in our DFT code, with the learned potential PET-MAD choosing the steps (147 atoms): 1,841 s on 16 vCPUs (Intel Xeon).", "r²SCAN+rVV10 single point on a slab in our DFT code, with a search for lower electronic states, 2 runs (142 to 147 atoms): 384 to 468 s each on 16 vCPUs (AMD EPYC, Intel Xeon).", "optB88-vdW single point on a slab in our DFT code, with a search for lower electronic states, 2 runs (142 to 147 atoms): 111 to 143 s each on 16 vCPUs (AMD EPYC, Intel Xeon).", "RPBE single point on a slab in our DFT code, with a search for lower electronic states, 2 runs (142 to 147 atoms): 88 to 170 s each on 16 vCPUs (AMD EPYC, Intel Xeon).", "rev-vdW-DF2 force constants of an adsorbate by finite differences in our DFT code (147 atoms): 1,030 s on 16 vCPUs (Intel Xeon)."]}